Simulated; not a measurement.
{"formula": "MnNbO4", "space_group": "C2/m", "property": "altermagnetism and spin splitting", "method": {"name": "r²SCAN+U (U = 1.7 eV on Mn)", "program": "dft", "known_error": "Its classing of a given order agreed with a second analysis for all 137 antiferromagnets in our tests, so it is as sure as the calculated order and structure."}, "notes": ["The remaining notes are on the crystal's structure and ground state.", "In our tests on oxides, the gap in r²SCAN with a U missed measured ones by 0.5 eV on average, and was about as often too wide as too narrow.", "r²SCAN+U can choose the wrong magnetic order, or give one to a crystal that really has none."], "caution": "The crystal's structure or ground state is in some doubt; see the notes after the results.", "structure": {"cell": {"a": 12.058, "b": 3.858, "c": 6.93, "beta": 106.65}, "sites": [["Mn", "4i", 0.2007, 0, 0.3075], ["Nb", "4i", 0.105, 0, 0.7319], ["O", "4i", 0.0584, 0, 0.3711], ["O", "4i", 0.1314, 0, 0.9955], ["O", "4i", 0.266, 0, 0.6647], ["O", "4i", 0.36, 0, 0.2982]], "relaxed_in": "r²SCAN+U (U = 1.7 eV on Mn)", "starting_structure": "a calculated one from the Alexandria database"}, "values": {"is_altermagnet": false, "largest_spin_moment_within_a_sphere_μB": 3.33}, "ground_state": {"method": "r²SCAN+U", "program": "dft", "energy_above_hull_meV_per_atom": 27, "magnetic_order": "antiferromagnetic"}, "notes_on_the_results": {"notes": ["In the calculated order, spins are parallel out to 3.86 Å, and opposed in all of the Mn–Mn pairs at 5.12 Å and in none at 5.45 Å. The real crystal's pattern can be another.", "It isn't an altermagnet, since a translation takes one spin's atoms to the other's, which makes the two spins' bands the same at every k-point. None of the orders that were searched is one.", "The remaining notes are on the crystal's structure and ground state.", "Another structure of this formula, one built by analogy in space group Cmmm, lies 7 meV per atom below the crystal."]}}